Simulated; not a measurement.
{"formula": "La3Cu3Sb4", "space_group": "I-43d", "property": "point defect", "of": {"defect": "Sb vacancy"}, "method": {"name": "DD-RSH-CAM supercell at one k-point, with the atoms held where r²SCAN left them after a search in PBEsol, and corrected for its size", "program": "VASP 6.6.1, with our DFT code for the band gap and the permittivities, and pydefect 0.10.1 for the correction", "known_error": "Seven anion vacancies' levels were 0.2 eV from measured ones on average."}, "notes": ["Those differ slightly, which adds to the error of any difference between the runs, and can by itself fail a check.", "Charges from +3 to −3 were calculated, in a supercell of 60 atoms whose images lie 9.9 Å apart. There, at one mean-value k-point, away from Γ, VASP relaxed 20 defect structures with PBEsol, and then, with r²SCAN, the best at each charge that the defect held. A relaxation stops, often at its first step in the second functional, once it is predicted to gain under 4 meV more in the first or 8 meV in the second, and that gain is counted. One that runs out of steps may have up to 50 meV left. The size correction (after Kumagai and Oba) uses a static permittivity of 25, from our DFT code's perturbation theory with r²SCAN. That functional gives this crystal a direct gap of only 0.43 eV, so the permittivity is a rough one, from a coarse k-mesh that avoids the points of high symmetry."], "caution": "Some of these results are doubtful; see the notes after them.", "structure": {"cell": {"a": 9.888}, "sites": [["La", "12a", 0.375, 0, 0.25], ["Cu", "12b", 0.875, 0, 0.25], ["Sb", "16c", 0.0779, 0.0779, 0.0779]], "relaxed_in": "r²SCAN", "starting_structure": "a calculated one from the Materials Project"}, "values": {"host_band_gap_eV": 0.32, "stable_charges": [0], "further_charges_may_be_stable": true, "transition_levels": []}, "ground_state": {"method": "r²SCAN", "program": "our DFT code", "energy_above_hull_meV_per_atom": 0, "magnetic_order": "none"}, "notes_on_the_results": {"notes": ["VASP then ran DD-RSH-CAM on five of the defect's structures and on the perfect cell, with the atoms held. Those are the states that were stable in r²SCAN or might become so, and the hybrid hasn't tested any other charge. The valence-band top is the perfect cell's highest level, moved by r²SCAN's step from its k-point to the true top, and the gap of 0.3 eV is DD-RSH-CAM's by our DFT code. These values leave out spin–orbit coupling, which narrows the ground state's gap by 0.10 eV. DD-RSH-CAM's share of exact exchange falls from 100% at short range to 5% at long range, which is the inverse of the crystal's electronic permittivity, and is half way between at 0.4 Å. In our tests DD-RSH-CAM gives Cu₂O its measured gap, but makes those of CuCl, CuBr and CuI 0.5 to 0.8 eV too wide.", "The defect is neutral at every Fermi level, with no level found in the gap. No positive state was found to be stable in the gap (though the crossing (+3/0) lies only 0.02 eV inside the valence band). No negative state was found to be stable in the gap (though the crossing (0/−1) lies only 0.20 eV inside the conduction band).", "Counting from the valence-band top, the study from r²SCAN's energies, in HSE06's gap of 0.5 eV, has (0/−1) at 0.32 eV. That puts (0/−1) 0.22 eV below HSE06's conduction-band bottom.", "At a charge of 0, with one unpaired electron, one Cu atom nearby moves 3.1 Å, into the empty site, and then has 2 Cu at 2.50 to 2.54 Å and 5 La at 2.94 to 3.55 Å.", "Much of the conduction-band bottom lies on La, whose 4f levels r²SCAN misplaces, so the defect's levels are less sure than usual.", "In our runs such a defect very seldom keeps an odd electron at every Fermi level, so another stable charge and its level may well have been missed. At a charge of 0 it has in effect become Cu on Sb's site beside a vacancy of Cu. No barrier to that change was calculated, so a plain vacancy may persist, with other levels. Only the nearest neighbours are listed, so longer bonds may be left out.", "The remaining notes are on the crystal's structure and ground state.", "The ground state's band edges weren't searched for again with spin–orbit coupling, so its gap with that may be too wide.", "In r²SCAN, a gap as narrow as this crystal's is often half the real one, or less."]}, "run_times": {"this_property": ["Our DFT code, r²SCAN DFPT permittivity and Born charges with their ground state (20 atoms, 5×5×5 k-mesh, further k-points of its own for the field's response): 5.9 min on 4 vCPUs (Intel Xeon 6975P-C).", "Our DFT code, RPA@r²SCAN dielectric matrix at one q-point with its ground state (20 atoms, 1 k-point, 2,017 empty bands, 150 eV screening cutoff): 98 s on 16 vCPUs (Intel Xeon).", "Our DFT code, DD-RSH-CAM single point (20 atoms, 32 k-points): 2.9 min on 16 vCPUs (Intel Xeon).", "Our DFT code, DD-RSH-CAM's screened stand-in single point with band energies (20 atoms, 32 k-points, bands at 1 k-point): 4.1 min on 16 vCPUs (AMD EPYC).", "Our DFT code, r²SCAN single point (20 atoms, 3×3×3 k-mesh): 12 s on 4 vCPUs (Intel Xeon 6975P-C).", "Our DFT code, HSE06 single point with band energies (20 atoms, 32 k-points, bands at 1 k-point): 5.2 min on 16 vCPUs (Intel Xeon).", "Our DFT code, r²SCAN single point with band energies (20 atoms, 4×4×4 k-mesh, bands at 4 k-points): 39 s on 4 vCPUs (Intel Xeon).", "Our DFT code, r²SCAN DFPT permittivity and Born charges with their ground state (20 atoms, 3×3×3 k-mesh): 15 min on 16 vCPUs (Intel Xeon).", "Our DFT code, r²SCAN DFPT Γ-point phonons with their ground state (20 atoms, 3×3×3 k-mesh): 24 min on 16 vCPUs (AMD EPYC).", "pydefect, finite-size charge corrections, 27 runs: 1 to 5 s each on 4 vCPUs, summing to 61 s.", "Its runs, timed or not, include those on the perfect crystal, and the semilocal search for the defect's structures."]}}